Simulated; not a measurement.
{"molecule": "Ir(Me-amd)(C2H4)", "what": "The cross section and rate for the ionisation of (N,N'-dimethylacetamidinato)(ethylene)iridium by electrons, with its polarisability, in the gas", "formula": "C6H13IrN2", "ligands": {"Me-amd": "N,N'-dimethylacetamidinato", "C2H4": "ethylene"}, "about": "Each species is calculated as one molecule in vacuum, in its lowest form found. Molecules are chosen to fill series, and some have never been made.", "series": ["The ions of Ir(C2H4)X, in the gas", "The ions of Ir(Me-amd)L (L neutral), in the gas", "The ions of Ir(Me-amd)(C2H4)ₙ, in the gas"], "method": {"structure": "The lowest form found of the neutral, a singlet, from starts that the learned potential OrbMol-v2 proposed. It was relaxed in ωB97X-D3(BJ), in PySCF.", "cross_section": "The binary-encounter-Bethe (BEB) model of Kim and Rudd (Phys. Rev. A 50, 3954), a formula with no fitted constant, on the binding and kinetic energies of Hartree–Fock orbitals from PySCF 2.15.1. Those are in def2-TZVP. The level with the largest share (84%) of the orbital that ωB97X-D3(BJ)'s ion lacks is moved to ωB97M-V's vertical ionisation energy, as is any that lies above that, and the others keep Hartree–Fock's energies, which are often too deep. The rates depend strongly on those levels, so they're rougher than the peak. It's the total over all the ions that a collision gives, but leaves out excitation followed by autoionisation. Orbitals of like energies are listed together. Atoms beyond Ne have that basis uncontracted, and SBKJC core potentials, after Huo and Kim (Chem. Phys. Lett. 319, 576). Ionisation from those cores is left out.", "on_G₀W₀'s_levels": "The same sum, on ωB97X-D3(BJ)'s orbitals in that basis, with their binding energies from PySCF's G₀W₀ (density-fitted, by analytic continuation), and with no level moved. Each estimates a band of the photoelectron spectrum, without spin–orbit coupling, though beyond about 20 eV a real band often breaks up into satellites. Levels that DFT puts deeper than 40 eV only keep DFT's energies, and are marked so. A level's make-up is Löwdin's, in the free atoms' orbitals.", "dipole_and_polarisability": "ωB97M-V without its VV10 term, in PySCF, with all electrons in x2c-TZVPPall and diffuse functions. The polarisability is the electronic part alone, from the dipole in small static fields."}, "checks_against_measurements": ["On 1 measured peak cross section of a transition metal's compound, BEB on Hartree–Fock's levels is off by 0.30 Å² (2.0%), but that is too few to judge. BEB on G₀W₀'s levels is off by 9.7%.", "The rates, and the cross sections away from the peak, aren't checked.", "On 23 measured first photoelectron bands of transition metals' compounds (mostly closed shells), G₀W₀ is off by a mean of 0.25 eV (2.6%) and at most 0.7 eV, which passes the limit of 5% that was set beforehand. Their deeper levels aren't checked.", "On 16 measured polarisabilities (of hydrides, halides, three metallocenes and OsO4), ωB97M-V is off by a mean of 0.31 Å³ (3.6%), which passes the limit of 6% that was set beforehand, as do its trends. It had no case like this one, so this counts as unchecked."], "doubts": ["Some of these results are doubtful; see the notes after them."], "vertical_ionisation_energy_eV": {"ωB97M-V": 6.41, "PBE0-D3(BJ)": 6.32, "r²SCAN-D4": 6.22, "B2GP-PLYP-D3(BJ)": 6.63}, "Hartree–Fock_orbitals_[binding_eV,kinetic_eV,electrons]": [[7.9, 53.8, 2, "moved to the ionisation energy"], [8.1, 51.2, 2], [8.9, 49.0, 2], [9.8, 56.7, 2], [10.1, 47.3, 2], [10.6, 36.5, 2], [12.4, 41.9, 2], [12.9, 40.4, 2], [13.2, 32.2, 4], [14.8, 38.6, 2], [15.2, 31.6, 2], [15.5, 29.0, 4], [15.7, 31.3, 2], [16.0, 28.0, 2], [16.6, 25.3, 2], [17.3, 26.9, 2], [18.1, 34.7, 4], [19.6, 41.7, 2], [21.2, 33.5, 2], [24.0, 41.9, 2], [26.3, 37.9, 2], [27.4, 38.4, 4], [31.4, 50.4, 2], [34.8, 49.4, 2], [64.8, 59.9, 6], [112.2, 45.6, 2], [306.1, 436.0, 12], [422.9, 601.8, 4]], "BEB_cross_section_Å²": {"8 eV": 0.416, "10 eV": 1.39, "12 eV": 2.93, "15 eV": 5.61, "20 eV": 11.0, "30 eV": 19.0, "50 eV": 25.6, "70 eV": 27.0, "100 eV": 26.3, "200 eV": 20.9, "500 eV": 12.3, "1000 eV": 7.49}, "its_peak": {"eV": 74, "Å²": 27.0}, "BEB_rate_coefficient_for_Maxwellian_electrons_m³_per_s": {"kT = 2 eV": {"value": 1.8e-15, "with_the_methods'_highest_and_lowest_ionisation_energies": [1.7e-15, 1.9e-15]}, "kT = 3 eV": {"value": 9.4e-15, "with_the_methods'_highest_and_lowest_ionisation_energies": [9e-15, 9.9e-15]}, "kT = 5 eV": {"value": 4.6e-14, "with_the_methods'_highest_and_lowest_ionisation_energies": [4.5e-14, 4.7e-14]}, "kT = 10 eV": {"value": 2e-13, "with_the_methods'_highest_and_lowest_ionisation_energies": [2e-13, 2.1e-13]}}, "on_G₀W₀'s_levels": {"G₀W₀_levels_[binding_eV,kinetic_eV,electrons,make-up]": [[6.5, 56.8, 2, "62% Ir 5d, 29% N 2p"], [6.6, 50.4, 2, "78% Ir 5d"], [7.6, 53.9, 2, "78% Ir 5d"], [8.1, 51.2, 2, "58% Ir 5d"], [8.9, 46.2, 2, "41% Ir 5d, 37% N 2p"], [9.8, 38.8, 2, "62% C 2p, 22% N 2p"], [11.3, 40.3, 2, "42% C 2p, 31% N 2p"], [11.9, 42.7, 2, "33% N 2p, 28% C 2p"], [12.1, 29.2, 2, "49% C 2p, 44% H 1s"], [12.1, 34.7, 2, "41% C 2p, 24% N 2p"], [13.7, 38.5, 2, "53% C 2p, 22% H 1s"], [14.3, 32.6, 4, "55% C 2p, 30% H 1s"], [14.5, 29.9, 4, "59% C 2p, 30% H 1s"], [14.9, 28.8, 2, "53% C 2p, 28% H 1s"], [15.2, 25.5, 2, "64% C 2p, 27% H 1s"], [15.8, 27.5, 2, "54% C 2p, 22% N 2p"], [16.5, 35.0, 4, "46% C 2p, 26% N 2p"], [17.5, 42.4, 2, "35% C 2p"], [18.7, 34.5, 2, "36% C 2s, 35% H 1s"], [21.3, 43.5, 2, "31% C 2s, 30% H 1s"], [23.3, 39.1, 4, "50% C 2s, 23% H 1s"], [24.0, 39.4, 2, "51% C 2s, 25% H 1s"], [26.7, 51.2, 2, "44% N 2s, 24% C 2p"], [29.4, 50.3, 2, "41% N 2s, 32% C 2s"], [57.5, 60.6, 4, "99% Ir 5p", "DFT's"], [58.4, 60.2, 2, "98% Ir 5p", "DFT's"], [101.0, 46.7, 2, "97% Ir 5s", "DFT's"], [280.1, 435.5, 12, "99% C 1s", "DFT's"], [392.1, 601.4, 4, "100% N 1s", "DFT's"]], "BEB_cross_section_Å²": {"8 eV": 0.8, "10 eV": 2.63, "12 eV": 4.69, "15 eV": 8.29, "20 eV": 14.9, "30 eV": 23.9, "50 eV": 30.8, "70 eV": 31.9, "100 eV": 30.7, "200 eV": 24.1, "500 eV": 14.0, "1000 eV": 8.47}, "its_peak": {"eV": 69, "Å²": 31.9}, "BEB_rate_coefficient_for_Maxwellian_electrons_m³_per_s": {"kT = 2 eV": 3e-15, "kT = 3 eV": 1.5e-14, "kT = 5 eV": 6.5e-14, "kT = 10 eV": 2.6e-13}, "agreement": "Its first level, at 6.51 eV, is 1% below ωB97M-V's vertical ionisation energy without its spin–orbit shift. Its peak is 18% above that on Hartree–Fock's levels, and its rate at kT = 3 eV is 54% above theirs."}, "in_ωB97M-V": {"dipole_moment_D": 3.19, "mean_polarisability_Å³": 19.7}, "atoms_in_ωB97X-D3(BJ)_Å": "Ir 0.000 0.000 0.000; C 2.084 0.784 2.500; N 1.628 0.076 1.326; C 1.856 -1.213 1.124; C 2.691 -2.106 1.991; N 1.175 -1.597 0.045; C 0.862 -2.955 -0.322; H 1.605 0.420 3.428; H 3.179 0.710 2.627; H 1.838 1.849 2.392; H 3.040 -2.988 1.439; H 2.092 -2.451 2.850; H 3.561 -1.561 2.383; H 0.051 -3.383 0.295; H 0.539 -2.975 -1.372; H 1.750 -3.603 -0.233; C -1.764 -0.730 -0.818; C -1.073 0.089 -1.766; H -2.666 -0.338 -0.327; H -1.783 -1.820 -0.940; H -1.450 1.108 -1.951; H -0.559 -0.342 -2.633", "notes_on_the_results": {"doubts": ["In B2GP-PLYP-D3(BJ), Ir(Me-amd)(C2H4)⁺ at the neutral's structure slid away from the electronic state that it started in."]}, "run_times": ["ωB97X-D3(BJ) relaxations of a neutral species, with its vibrations, and its single points in four functionals and with spin–orbit coupling, and its ions at that structure, its Hartree–Fock orbitals and its dipole in small fields, in PySCF (22 atoms): 1,482 s on 16 vCPUs (AMD EPYC).", "ωB97X-D3(BJ) single points of a neutral and its cation, with the neutral's Hartree–Fock orbitals and G0W0 levels, in PySCF (22 atoms): 149 s on 16 vCPUs (AMD EPYC)."]}